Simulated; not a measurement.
{"formula": "AgAuIn2S4", "space_group": "I-42m", "property": "band gap under pressure", "method": {"name": "r²SCAN+rVV10, from cells of slightly less and more volume with the shape and atoms relaxed, at 0 K", "program": "dft", "known_error": "In our tests of r²SCAN on nine mostly stiff crystals without moments, the gap's dE/d ln V was on average 1.0 eV from the measured one and its dE/dP 7 meV per GPa, though a soft crystal's error per GPa can be many times that."}, "notes": ["The remaining notes are on the crystal's structure and ground state.", "The ground state's two gaps alone don't show whether spin–orbit coupling has inverted the bands.", "r²SCAN+rVV10 puts Cu's and Ag's filled d levels too high, so such a compound's gap is typically 0.6 to 1.1 eV too narrow, and can close."], "caution": "Some of these results are doubtful; see the notes after them.", "structure": {"cell": {"a": 5.677, "c": 11.906}, "sites": [["Ag", "2a", 0, 0, 0], ["Au", "2b", 0, 0, 0.5], ["In", "4d", 0, 0.5, 0.25], ["S", "8i", 0.2477, 0.2477, 0.3729]], "relaxed_in": "r²SCAN+rVV10", "starting_structure": "a calculated one from the Alexandria database"}, "values": {"gap_slope_with_pressure_meV_per_GPa": 24.1, "gap_slope_with_log_volume_eV": -1.64, "least_direct_gap_slope_with_log_volume_eV": -1.64, "hydrostatic_bulk_modulus_GPa": 67.9}, "ground_state": {"method": "r²SCAN+rVV10", "program": "dft", "energy_above_hull_meV_per_atom": 94, "band_gap_eV": 0.13, "band_gap_with_spin_orbit_eV": 0.06, "magnetic_order": "none"}, "notes_on_the_results": {"notes": ["With 1% less and more volume (steps of 0.01 in ln V), and the shape and atoms relaxed, the pressure changes by +0.70 and −0.66 GPa, which is a bulk modulus of 67.9 GPa. Each 1% of volume changes a by 0.35% and c by 0.31%.", "The r²SCAN+rVV10 gap changes by +17 meV when squeezed and by −16 meV when stretched, so dE/d ln V is −1.64 eV and dE/dP is 24.1 meV per GPa.", "The gap stays direct, so the least direct gap has nearly the same slope.", "A small strain leads to a lower energy, so the structure may be unstable, and these results are for it with its symmetry kept.", "Spin–orbit coupling more than halves the gap in r²SCAN+rVV10, so these values, which leave it out, may be far off."]}, "run_times": {"this_property": ["r²SCAN+rVV10 relaxation in a fixed cell, 5 runs (8 atoms, 200 k-points): from 7 s (1 step) to 11 s (3 steps) on 16 vCPUs (AMD EPYC), summing to 44 s.", "r²SCAN+rVV10 single point with band energies, 3 runs (8 atoms, 147 k-points, bands at 70 k-points): 20 s each on 4 vCPUs (AMD EPYC), summing to 60 s.", "Together these used 16 vCPU-minutes."]}}